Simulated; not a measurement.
{"film": "amorphous In–Zn oxide (In:Zn = 1:3)", "defect": "none", "method": "Plane-wave PAW DFT in VASP 6.6.1, with the potentials In_d, Ga_d_GW, Zn, O and H, at 450 eV, in a periodic amorphous cell of about 72 metal atoms, made self-consistent at the one k-point (¼, ¼, ¼). Each run begins with a rough one in PBEsol, which in a charged cell gives a BRMIX warning, as it starts from neutral atoms. Every run is a single point at a structure that r²SCAN relaxed in our DFT code, in a cell that a learned potential had quenched. r²SCAN and LAK are meta-GGAs, and HSE06 is a screened hybrid. A shift is a core electron's binding energy, as XPS sees it, less its element's mean in the perfect cell. An initial-state shift has no hole, and is that of the depth of r²SCAN's 1s level, for the metals too. A shift with the hole comes from the cost in total energy of taking an electron from one atom's O 1s, In 3d, Ga 2p or Zn 2p shell and out of the cell, while the valence electrons relax, without spin, and the atoms and the other core electrons are held. That cost less the 1s level's depth is set against its mean over eight O, or two atoms of that metal, drawn at random from the perfect cell, and the difference is added to the initial-state shift. So a cell's drawn atoms of one element have the same mean shift in every method, and the methods' agreement on the metals is partly by construction. The crystals were relaxed in r²SCAN in VASP, and then run likewise. In, Ga and Zn count as bonded to O within 2.65, 2.35 and 2.5 Å, and to H within 2.45, 2.2 and 2.25, and H to O within 1.3.", "film's_making": "The film is modelled by 7 cubic, periodic and stoichiometric cells of 153 atoms, with no surface and no hydrogen of their own. A learned potential cooled each from a melt, at 30 K/ps from 1,900 to 700 K, at no pressure. Most compositions were cooled more slowly, but those like this one then tend to crystallise. 3 more of this film's cells were dropped for beginning to crystallise. r²SCAN relaxed the cells to zero pressure, though a cube keeps a shear stress of about 1 GPa, and aged them: it put a vacancy (neutral, and +2) or a proton at each O, or a hydride beside each metal atom, relaxed, undid that and relaxed again, and kept any form that was over 0.04 eV lower with no O–O or metal–metal bond. A wider search can still find lower ones. A sputtered or ALD film isn't made so, and its structure may differ.", "known_errors": "An initial-state shift can have the wrong sign beside a defect: in our first 450 or so defects, r²SCAN's hole added 0.4 to 1.0 eV at a hydroxyl, and took 0.3 to 1.0 eV from a metal with trapped electrons, 0.2 ± 0.1 from a hydride's metal and 0.1 ± 0.2 from an O beside a vacancy. Beside a charged defect that was alone, with no free carriers, the shifts would be roughly 0.2 eV higher for each positive charge and lower for each negative one, which can be 100% of them, and that isn't added. The few drawn atoms leave the zero of the shifts with a hole unsure by about 0.04 eV, or 8% of a shift of 0.5 eV. In five defects' cells, a cutoff of 600 eV or four k-points moved r²SCAN's shifts by at most 0.01 eV, or 2% of their mean size. Between gases, such shifts were within about 5% of those of PySCF with all electrons, though each metal had only two or three gases. No larger cell was tried, and no second code has repeated a film.", "lab_check": "Against hydroxyls' measured O 1s shifts in eight crystalline hydroxides and oxyhydroxides, r²SCAN's were 14% (0.16 eV) off on average, mostly too small, which passes our bar of 25%. LAK's and HSE06's were 12% off. In amorphous InGaZnO₄, ZnGa₂O₄ and ZnAl₂O₄, seven separations of O 1s from a metal's line, less the same in that metal's own oxide, were 92% (0.23 eV) off in r²SCAN, which misses that bar, though the sources themselves scatter by 0.1 to 0.3 eV. The shifts of metal–metal bonds in GaSe and InSe had the right sign and were 33% too small, but are too few for a test. No shift at a vacancy or a hydride was checked.", "series": "XPS shifts: perfect cells of amorphous In–Zn oxide (In:Zn = 1:3)", "cell": {"name": "cell 3", "atoms": "In18 Zn54 O81", "side_Å": 12.39, "film's_density_g/cm³": 6.03}, "atoms": [{"line": "In 3d of atom 5", "neighbours": "O at 2.03, 2.10, 2.14, 2.19 and 2.24 Å; nearest metal Zn at 2.90 Å", "initial-state_shift_in_r²SCAN_eV": -0.01, "shift_with_the_hole_eV": {"r²SCAN": 0.01, "LAK": -0.01, "HSE06": 0.02}}, {"line": "In 3d of atom 9", "neighbours": "O at 2.13, 2.16, 2.22, 2.24, 2.29 and 2.32 Å; nearest metal Zn at 3.01 Å", "initial-state_shift_in_r²SCAN_eV": 0.08, "shift_with_the_hole_eV": {"r²SCAN": 0.06, "LAK": 0.08, "HSE06": 0.05}}, {"line": "Zn 2p of atom 26", "neighbours": "O at 1.91, 1.94, 2.01 and 2.06 Å; nearest metal Zn at 2.66 Å", "initial-state_shift_in_r²SCAN_eV": -0.39, "shift_with_the_hole_eV": {"r²SCAN": -0.4, "LAK": -0.45, "HSE06": -0.42}}, {"line": "Zn 2p of atom 36", "neighbours": "O at 2.04, 2.06, 2.06, 2.15 and 2.17 Å; nearest metal Zn at 2.66 Å", "initial-state_shift_in_r²SCAN_eV": 0.2, "shift_with_the_hole_eV": {"r²SCAN": 0.2, "LAK": 0.25, "HSE06": 0.22}}, {"line": "O 1s of atom 78", "neighbours_(and_how_many_O_each_metal_has)": "Zn at 1.90 Å (4 O), In at 2.12 Å (5 O), Zn at 2.17 Å (5 O), In at 2.18 Å (6 O)", "initial-state_shift_in_r²SCAN_eV": 0.27, "shift_with_the_hole_eV": {"r²SCAN": 0.22, "LAK": 0.24, "HSE06": 0.26}}, {"line": "O 1s of atom 105", "neighbours_(and_how_many_O_each_metal_has)": "Zn at 1.95 Å (4 O), Zn at 2.12 Å (4 O), In at 2.13 Å (5 O), In at 2.15 Å (5 O)", "initial-state_shift_in_r²SCAN_eV": -0.02, "shift_with_the_hole_eV": {"r²SCAN": -0.04, "LAK": -0.03, "HSE06": -0.01}}, {"line": "O 1s of atom 107", "neighbours_(and_how_many_O_each_metal_has)": "Zn at 1.91 Å (4 O), Zn at 1.93 Å (4 O), Zn at 2.00 Å (4 O), In at 2.11 Å (6 O)", "initial-state_shift_in_r²SCAN_eV": -0.08, "shift_with_the_hole_eV": {"r²SCAN": 0.07, "LAK": 0.06, "HSE06": 0.05}}, {"line": "O 1s of atom 113", "neighbours_(and_how_many_O_each_metal_has)": "Zn at 2.04 Å (4 O), Zn at 2.04 Å (5 O), In at 2.14 Å (6 O), In at 2.16 Å (6 O)", "initial-state_shift_in_r²SCAN_eV": -0.12, "shift_with_the_hole_eV": {"r²SCAN": -0.15, "LAK": -0.14, "HSE06": -0.15}}, {"line": "O 1s of atom 126", "neighbours_(and_how_many_O_each_metal_has)": "Zn at 1.89 Å (4 O), Zn at 1.90 Å (4 O), Zn at 1.93 Å (4 O)", "initial-state_shift_in_r²SCAN_eV": -0.42, "shift_with_the_hole_eV": {"r²SCAN": -0.39, "LAK": -0.38, "HSE06": -0.43}}, {"line": "O 1s of atom 135", "neighbours_(and_how_many_O_each_metal_has)": "Zn at 1.88 Å (4 O), Zn at 1.98 Å (4 O), Zn at 2.05 Å (4 O), In at 2.28 Å (6 O)", "initial-state_shift_in_r²SCAN_eV": -0.2, "shift_with_the_hole_eV": {"r²SCAN": -0.2, "LAK": -0.21, "HSE06": -0.22}}, {"line": "O 1s of atom 140", "neighbours_(and_how_many_O_each_metal_has)": "Zn at 1.94 Å (5 O), Zn at 1.99 Å (4 O), Zn at 2.00 Å (4 O), Zn at 2.01 Å (4 O)", "initial-state_shift_in_r²SCAN_eV": 0.36, "shift_with_the_hole_eV": {"r²SCAN": 0.39, "LAK": 0.39, "HSE06": 0.39}}, {"line": "O 1s of atom 148", "neighbours_(and_how_many_O_each_metal_has)": "Zn at 1.91 Å (3 O), Zn at 2.01 Å (4 O), Zn at 2.08 Å (4 O), Zn at 2.11 Å (4 O), Zn at 2.47 Å (5 O)", "initial-state_shift_in_r²SCAN_eV": 0.11, "shift_with_the_hole_eV": {"r²SCAN": 0.0, "LAK": -0.02, "HSE06": 0.01}}], "initial-state_shifts_of_all_its_atoms_in_r²SCAN_eV": {"In": {"atoms": 18, "standard_deviation": 0.21, "least": -0.39, "most": 0.43, "mean_by_neighbours,_where_three_or_more_have_them": {"the 10 with 5 O": 0.12, "the 8 with 6 O": -0.15}}, "Zn": {"atoms": 54, "standard_deviation": 0.31, "least": -0.77, "most": 0.88, "mean_by_neighbours,_where_three_or_more_have_them": {"the 41 with 4 O": -0.01, "the 11 with 5 O": -0.11}}, "O": {"atoms": 81, "standard_deviation": 0.3, "least": -0.69, "most": 0.59, "mean_by_neighbours,_where_three_or_more_have_them": {"the 25 with In2Zn2": 0.1, "the 30 with InZn3": 0.06, "the 16 with Zn4": -0.16}}}, "mean_binding_energy_of_O_1s_less_a_metal_line's,_less_the_same_in_its_crystalline_oxide_eV": {"In 3d, against In₂O₃": {"r²SCAN": 0.03, "LAK": 0.0, "HSE06": -0.03}, "Zn 2p, against ZnO": {"r²SCAN": -0.46, "LAK": -0.49, "HSE06": -0.44}}, "mean_seconds_for_one_hole_on_16_vCPUs,_with_the_last_two_starting_from_r²SCAN's_orbitals": {"the start in PBEsol": 190, "r²SCAN": 330, "LAK": 519, "HSE06": 2107}, "run_times": ["r²SCAN ground state, with core levels and field gradients, in VASP (153 atoms): 362 s on 16 vCPUs (AMD EPYC).", "single points with a core hole in r²SCAN, then LAK, then HSE06, in VASP, 12 runs (153 atoms): 2,719 to 3,932 s each on 16 vCPUs (AMD EPYC).", "LAK ground state, with core levels and field gradients, in VASP (153 atoms): 437 s on 16 vCPUs (Intel Xeon).", "HSE06 ground state, with core levels and field gradients, in VASP (153 atoms): 3,022 s on 16 vCPUs (AMD EPYC)."]}